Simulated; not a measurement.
{"formula": "Y4ScZn5", "space_group": "P4/mmm", "property": "relaxed structure and formation energy", "method": {"name": "r²SCAN", "program": "dft", "known_error": "On alloys and other crystals with few anions or none in our tests, it missed measured formation enthalpies by 0.05 eV per atom and volumes by 1.5% on average. Its competing phases and elements may have used any of our builds. Put on one zero, their energies agreed within 0.13 meV per atom in nine of ten, but about one magnetic run in fifty ended in another state."}, "notes": ["A learned potential took the relaxation's first steps, and DFT finished it. No distortion of lower symmetry was looked for, except any that an order of spins or orbitals brings, so the crystal may be unstable against one.", "The hull is built from a list of measured and predicted phases of these elements, in the same method. Most of those were relaxed by a learned potential and then loosely by DFT, which in a few left the potential's cell as it was.", "In our tests the cohesive energies of 22 transition metals missed by 0.4 eV per atom on average, and a compound carries its elements' errors in proportion.", "The states at the Fermi level are averaged over about 0.1 eV.", "A label such as Y1 counts that element's sites, in the structure's order.", "The formation energy is relative to hcp Y (ferromagnetic in r²SCAN, unlike the real metal; the moments lower that metal by about 40 meV per Y atom), hcp Sc (ferromagnetic in r²SCAN, unlike the real metal; the moments lower that metal by about 40 meV per Sc atom) and hcp Zn.", "Our list of phases has no other structure of this formula, so none was compared."], "values": {"formation_energy_eV_per_atom": -0.383, "energy_above_hull_meV_per_atom": 6, "cohesive_energy_eV_per_atom": 3.17, "band_gap_eV": 0.0, "states_at_fermi_level_per_eV_per_atom": 0.9, "unenhanced_sommerfeld_coefficient_mJ_per_K2_per_mol_of_atoms": 2.11, "density_g_per_cm3": 5.54, "volume_Å3_per_atom": 21.79, "magnetic_order": "none", "dimensions_of_bonding": 3, "is_polar": false, "nearest_neighbours_Å": {"Sc–Zn": 2.9, "Y–Zn": 3.07}, "neighbours": {"Y1": "8 Zn (4 at 3.08 and 4 at 3.13 Å), 1 Sc at 3.40 Å and 5 Y (4 at 3.52 and 1 at 3.61 Å)", "Y2": "8 Zn at 3.07 Å and 6 Y (4 at 3.52 and 2 at 3.61 Å)", "Sc": "8 Zn at 2.90 Å, 2 Y at 3.40 Å and 4 Sc at 3.52 Å", "Zn1": "8 Y at 3.07 Å", "Zn2": "4 Sc at 2.90 Å, 1 Zn at 3.01 Å and 4 Y at 3.13 Å", "Zn3": "8 Y (4 at 3.07 and 4 at 3.08 Å)"}, "lowest_mixture_of_other_formulas": [{"formula": "YZn", "space_group": "Pm-3m", "share_of_atoms": 0.8, "formation_energy_eV_per_atom": -0.385, "structure_is_from": "the Materials Project"}, {"formula": "ScZn", "space_group": "Pm-3m", "share_of_atoms": 0.2, "formation_energy_eV_per_atom": -0.407, "structure_is_from": "the Materials Project"}], "energy_above_that_mixture_meV_per_atom": 6}, "structure": {"cell": {"a": 3.515, "c": 17.633}, "sites": [["Y", "2g", 0, 0, 0.1927], ["Y", "2g", 0, 0, 0.3976], ["Sc", "1a", 0, 0, 0], ["Zn", "1d", 0.5, 0.5, 0.5], ["Zn", "2h", 0.5, 0.5, 0.0852], ["Zn", "2h", 0.5, 0.5, 0.2957]], "relaxed_in": "r²SCAN", "before_relaxation": {"source": "a calculated one from the Alexandria database", "space_group": "P4/mmm", "cell": {"a": 3.536, "c": 17.695}, "sites": [["Y", "2g", 0, 0, 0.1932], ["Y", "2g", 0, 0, 0.3975], ["Sc", "1a", 0, 0, 0], ["Zn", "1d", 0.5, 0.5, 0.5], ["Zn", "2h", 0.5, 0.5, 0.0865], ["Zn", "2h", 0.5, 0.5, 0.2956]]}}, "notes_on_the_results": {"notes": ["The relaxed crystal is itself among the listed phases, one from Alexandria.", "No lower state came from starting with parallel or opposed spins."]}, "run_times": {"relaxation_and_ground_state": ["The learned potential PET-MAD, first guess at the structure, which DFT may not use (10 atoms): 11 s on 4 vCPUs (AMD EPYC).", "r²SCAN single point, 10 runs (10 atoms): from 10 s (144 k-points, light settings) to 28 s (144 k-points, spin-polarised, light settings) on 4 vCPUs (AMD EPYC), summing to 3.2 min.", "r²SCAN single point, 2 runs (20 atoms, 81 k-points, spin-polarised, light settings): 8 to 9 s each on 16 vCPUs (AMD EPYC).", "r²SCAN relaxation, 2 runs (10 atoms, 4 steps): 7 s (256 k-points) and 11 s (392 k-points) on 16 vCPUs (AMD EPYC).", "r²SCAN single point with band energies (10 atoms, 256 k-points, bands at 130 k-points): 11 s on 16 vCPUs (AMD EPYC).", "Together these used 26 vCPU-minutes."]}}